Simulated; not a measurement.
{"material": "amorphous SiO₂/largely crystalline HfO₂ with an oxide layer of 50% Ta and 50% V", "family": "dipole layers between amorphous silica and largely crystalline hafnia", "design": {"dopant": "Ta", "codopant": "V", "share": 50}, "added_cations_1e14_per_cm2": {"Ta": 3.63, "V": 3.63}, "method": "Learned potentials made this structure. NEP89 quenched the two films, and PET-MAD relaxed them, and then, with every mass set to 25 u, melted the middle of the stack at 5000 K, held it at 3200 K for 4.5 ps, cooled it to 1400 K in 9 ps and then to 100 K, and relaxed it. r²SCAN at 500 eV (PAW, Γ point, dipole correction) then relaxed it for up to 12 steps, towards 0.12 eV/Å. Atoms tagged 0 stayed where the potentials put them, and those tagged 2 moved as one body. The undoped stacks' and crystalline oxides' values were calculated beforehand in the DFT code, with the same PAW files. A threshold shift is the vacuum step of a blank, which is the same stack with a layer of HfO₂, less this stack's.", "check_against_measurements": "This method missed its check: for six elements, differences between mean shifts were 0.32 V off, where 0.25 was allowed and predicting no change gives 0.44. That supports a large change's direction, and not its size. The other quantities are unchecked. No measured shift was compared for V.", "limits": "There is no silicon channel, gate metal or fixed charge, and the layer was put at the interface by hand. The potentials have no explicit long-range electrostatics. PET-MAD's energies favour large dipoles more than r²SCAN's do, so it probably exaggerates differences between layers. The slab's free faces can set its gap. The melt's height is fixed by an assumed volume for each oxide, which the added thickness mostly repeats.", "note": "This is one small glass. Its step scatters from glass to glass by 0.6 to 1.2 V, depending on the layer, so only the mean of many is a prediction. A state's shares are as the DFT code divides it among the atoms, and another division would give other shares.", "zero_of_the_shifts": "The blank only adds HfO₂ to HfO₂, which should shift nothing, yet its vacuum step lies 0.26 ± 0.05 V from that of the stack with no layer, for an unknown cause. So the zero of these shifts is unsure by about that much, and those from the blank were mostly more negative than the measured ones.", "threshold_shift_of_all_cells_V": {"mean": -0.324, "standard_error": 0.056, "cells": 124, "mean_from_the_stack_with_no_layer": -0.07}, "r2SCAN": {"vacuum_step_hafnia_less_silica_eV": -1.821, "slab_gap_eV": 2.222, "highest_filled_state_shares": {"O": 0.96, "Si": 0.04, "Hf": 0.0, "V": 0.0, "Ta": 0.0}, "lowest_empty_state_shares": {"O": 0.26, "Si": 0.0, "Hf": 0.02, "V": 0.69, "Ta": 0.02}, "threshold_shift_V": 0.403, "largest_force_left_eV_per_angstrom": 0.113, "dopants": {"Ta": {"effective_coordination_number": 5.17, "oxygen_bond_angstrom": 1.942, "share_of_its_oxygens_on_Si": 0.33, "share_of_its_oxygens_on_Hf": 0.38}, "V": {"effective_coordination_number": 3.91, "oxygen_bond_angstrom": 1.717, "share_of_its_oxygens_on_Si": 0.25, "share_of_its_oxygens_on_Hf": 0.38}}, "Si_O_Si_bridges": 43, "oxygens_on_one_Si": 11, "O_O_bonds": 0}, "structure_from_the_learned_potentials": {"cell_angstrom": [10.5, 10.5, 30.0], "elements": "O O O O O O Si O O O O O Si Si O O Si O O Si O O Si Si O O O Si O Si Si O O O O O Si O O O Si O O Si Si Si O Si Si Si Si Si O O Si Si O O O O O Si O O Si O O O O O O O Hf O Hf Hf O Hf Hf Hf O Hf O O O O O O O Hf Hf O Hf Hf O O O O Hf O O O Hf O O O O Hf O O O O O Hf O O O Hf Hf Hf O Hf O O O Hf Hf O O O O O O O O O O Hf Hf O O O Hf O V O O Ta O O O O O Ta O V O O O O Ta O O V O V Ta O O O O O", "tags": "1101110100001111010000111111010101100110101000101111100111111001100000012111212122221221212121112122112121121112211121111222212211221222212111221111111111111111111111111111", "positions_angstrom": [[4.58, 4.595, 13.083], [1.734, 0.552, 12.686], [5.738, 10.232, 6.327], [1.133, 6.916, 14.241], [3.09, 3.138, 12.042], [3.452, 0.063, 10.744], [6.43, 6.566, 7.556], [0.831, 8.858, 11.803], [1.25, 0.537, 7.44], [0.655, 1.933, 5.32], [3.642, 8.702, 6.766], [6.142, 5.999, 9.077], [4.244, 2.917, 13.369], [4.909, 6.481, 10.042], [10.056, 1.354, 9.142], [3.869, 9.286, 12.905], [0.728, 7.141, 7.957], [2.327, 1.966, 9.378], [9.621, 7.134, 5.41], [8.644, 1.46, 8.295], [10.139, 5.967, 7.714], [3.02, 0.403, 5.648], [3.48, 4.702, 11.893], [8.229, 9.687, 11.456], [6.396, 1.156, 16.381], [7.17, 0.148, 10.671], [10.302, 6.54, 11.878], [9.461, 4.401, 14.34], [0.461, 9.756, 5.215], [10.296, 9.988, 15.835], [0.999, 1.764, 8.477], [4.112, 5.148, 10.471], [2.16, 6.698, 7.304], [0.785, 7.408, 9.562], [5.126, 1.889, 9.953], [4.944, 6.432, 6.841], [1.363, 0.512, 5.824], [7.638, 2.327, 9.238], [3.239, 9.657, 19.058], [7.773, 0.113, 8.069], [3.732, 1.132, 9.581], [8.379, 9.39, 5.898], [5.791, 2.824, 14.147], [7.14, 9.61, 6.955], [4.124, 10.233, 6.705], [3.674, 7.267, 7.476], [4.324, 1.276, 12.999], [10.28, 2.947, 6.305], [10.462, 7.828, 10.893], [0.892, 5.957, 12.933], [0.393, 10.146, 12.693], [6.68, 1.693, 10.389], [2.284, 5.759, 12.176], [0.056, 8.493, 7.361], [9.87, 8.713, 5.908], [3.299, 0.23, 12.348], [9.456, 0.111, 12.055], [7.306, 8.899, 12.547], [3.231, 2.879, 14.726], [5.229, 7.252, 14.415], [6.899, 2.482, 11.771], [9.252, 5.818, 6.358], [8.962, 2.128, 6.843], [5.32, 7.303, 11.395], [7.144, 2.562, 13.351], [9.746, 4.379, 5.714], [3.961, 7.389, 9.071], [6.796, 8.162, 7.619], [7.65, 5.815, 6.763], [4.055, 0.388, 8.198], [0.745, 3.134, 7.62], [9.016, 8.536, 10.574], [5.154, 6.696, 23.255], [1.508, 4.285, 20.667], [5.064, 0.203, 19.105], [6.582, 3.019, 17.256], [5.153, 2.812, 24.728], [6.975, 8.429, 20.66], [3.403, 4.108, 24.358], [1.713, 0.376, 19.592], [1.654, 2.812, 24.731], [6.905, 9.359, 24.356], [10.404, 0.329, 22.97], [6.903, 2.858, 22.774], [3.352, 8.078, 16.004], [5.156, 8.064, 24.726], [5.153, 0.004, 24.78], [7.032, 7.576, 16.104], [3.402, 2.857, 22.774], [10.403, 8.318, 20.698], [3.404, 9.358, 24.356], [5.247, 9.181, 17.426], [6.901, 4.108, 24.358], [10.342, 3.12, 20.616], [1.648, 9.488, 21.051], [10.473, 9.72, 19.111], [3.404, 0.33, 22.966], [2.858, 5.354, 15.697], [8.652, 6.694, 23.256], [10.407, 8.108, 22.77], [8.909, 6.194, 17.433], [8.606, 1.678, 20.883], [10.404, 9.356, 24.357], [1.664, 1.749, 21.14], [3.405, 5.58, 22.969], [6.939, 6.964, 19.277], [5.124, 1.725, 21.155], [1.653, 6.694, 23.254], [8.726, 9.492, 20.888], [6.867, 4.418, 18.895], [5.167, 4.277, 20.83], [8.654, 8.063, 24.727], [8.653, 0.005, 24.785], [6.762, 3.052, 20.626], [4.647, 3.486, 16.958], [1.731, 3.186, 17.057], [10.405, 2.856, 22.776], [8.8, 0.406, 19.298], [8.623, 5.711, 19.43], [3.438, 3.042, 20.608], [8.525, 2.057, 17.77], [5.155, 1.445, 23.256], [3.405, 8.107, 22.772], [1.653, 5.254, 24.781], [5.153, 5.254, 24.783], [5.157, 5.798, 19.394], [1.654, 1.444, 23.258], [8.655, 2.813, 24.731], [5.163, 9.507, 20.73], [3.364, 6.996, 19.242], [8.65, 5.254, 24.784], [6.902, 5.58, 22.968], [1.763, 6.951, 21.107], [6.907, 8.109, 22.771], [1.653, 8.062, 24.725], [6.906, 0.332, 22.968], [1.655, 0.003, 24.784], [3.412, 8.385, 20.706], [10.403, 4.108, 24.36], [0.173, 1.722, 19.105], [5.127, 6.988, 21.095], [8.628, 6.99, 21.136], [8.656, 1.445, 23.259], [10.401, 5.58, 22.97], [7.199, 0.151, 15.296], [0.59, 8.67, 16.406], [5.053, 6.497, 17.357], [5.493, 8.342, 13.008], [6.183, 1.973, 18.963], [10.463, 6.669, 19.507], [3.372, 4.571, 19.135], [0.064, 9.922, 14.254], [7.762, 1.161, 14.012], [1.819, 5.818, 19.415], [6.028, 9.649, 14.675], [5.184, 7.85, 16.406], [7.089, 4.676, 16.174], [8.968, 5.93, 14.68], [8.655, 9.919, 16.065], [8.604, 4.219, 20.847], [10.348, 2.706, 17.29], [7.05, 9.963, 19.118], [10.109, 4.114, 18.722], [7.932, 6.144, 16.092], [9.772, 3.619, 15.744], [3.132, 3.774, 16.162], [1.773, 7.184, 16.001], [0.314, 4.541, 13.489], [1.443, 6.182, 17.572], [3.383, 1.625, 19.175], [8.313, 3.644, 13.548], [0.237, 0.905, 16.526]]}, "structure_after_r2SCAN": {"cell_angstrom": [10.5, 10.5, 30.0], "elements": "O O O O O O Si O O O O O Si Si O O Si O O Si O O Si Si O O O Si O Si Si O O O O O Si O O O Si O O Si Si Si O Si Si Si Si Si O O Si Si O O O O O Si O O Si O O O O O O O Hf O Hf Hf O Hf Hf Hf O Hf O O O O O O O Hf Hf O Hf Hf O O O O Hf O O O Hf O O O O Hf O O O O O Hf O O O Hf Hf Hf O Hf O O O Hf Hf O O O O O O O O O O Hf Hf O O O Hf O V O O Ta O O O O O Ta O V O O O O Ta O O V O V Ta O O O O O", "tags": "1101110100001111010000111111010101100110101000101111100111111001100000012111212122221221212121112122112121121112211121111222212211221222212111221111111111111111111111111111", "positions_angstrom": [[4.422, 4.553, 13.1], [1.674, 0.476, 12.657], [5.738, 10.232, 6.327], [1.056, 6.783, 14.182], [3.078, 3.038, 11.954], [3.427, 0.036, 10.73], [6.43, 6.566, 7.556], [0.747, 8.769, 11.832], [1.25, 0.537, 7.44], [0.655, 1.933, 5.32], [3.642, 8.702, 6.766], [6.142, 5.999, 9.077], [4.144, 2.859, 13.35], [4.886, 6.436, 10.024], [10.054, 1.355, 9.135], [3.807, 9.215, 12.876], [0.728, 7.141, 7.957], [2.322, 1.962, 9.379], [9.621, 7.134, 5.41], [8.644, 1.46, 8.295], [10.139, 5.967, 7.714], [3.02, 0.403, 5.648], [3.407, 4.622, 11.835], [8.166, 9.642, 11.44], [6.242, 1.028, 16.373], [7.135, 0.122, 10.65], [10.198, 6.461, 11.831], [9.376, 4.305, 14.338], [0.461, 9.756, 5.215], [10.186, 9.874, 15.82], [0.999, 1.764, 8.477], [4.092, 5.097, 10.444], [2.16, 6.698, 7.304], [0.756, 7.398, 9.565], [5.106, 1.874, 9.946], [4.944, 6.432, 6.841], [1.363, 0.512, 5.824], [7.63, 2.317, 9.242], [3.051, 9.521, 19.038], [7.773, 0.113, 8.069], [3.716, 1.119, 9.579], [8.379, 9.39, 5.898], [5.685, 2.796, 14.132], [7.14, 9.61, 6.955], [4.124, 10.233, 6.705], [3.674, 7.267, 7.476], [4.247, 1.202, 13.026], [10.28, 2.947, 6.305], [10.389, 7.77, 10.878], [0.787, 5.843, 12.865], [0.327, 10.081, 12.687], [6.656, 1.668, 10.37], [2.152, 5.621, 12.068], [0.056, 8.493, 7.361], [9.87, 8.713, 5.908], [3.242, 0.166, 12.331], [9.393, 0.055, 12.052], [7.224, 8.87, 12.527], [3.092, 2.79, 14.686], [5.124, 7.154, 14.393], [6.829, 2.446, 11.764], [9.252, 5.818, 6.358], [8.962, 2.128, 6.843], [5.28, 7.226, 11.393], [7.035, 2.5, 13.344], [9.746, 4.379, 5.714], [3.961, 7.389, 9.071], [6.796, 8.162, 7.619], [7.65, 5.815, 6.763], [4.055, 0.388, 8.198], [0.745, 3.134, 7.62], [8.95, 8.489, 10.56], [4.96, 6.599, 23.242], [1.316, 4.171, 20.657], [4.887, 0.045, 19.038], [6.433, 2.892, 17.248], [4.959, 2.715, 24.716], [6.788, 8.31, 20.64], [3.209, 4.011, 24.346], [1.533, 0.25, 19.572], [1.46, 2.716, 24.718], [6.71, 9.262, 24.343], [10.21, 0.232, 22.957], [6.709, 2.762, 22.761], [3.215, 7.959, 15.945], [4.962, 7.968, 24.713], [4.959, -0.092, 24.768], [6.891, 7.46, 16.104], [3.207, 2.761, 22.761], [10.214, 8.204, 20.682], [3.209, 9.262, 24.343], [5.072, 9.063, 17.398], [6.707, 4.012, 24.345], [10.159, 2.999, 20.603], [1.461, 9.369, 21.03], [10.28, 9.589, 19.095], [3.209, 0.234, 22.954], [2.724, 5.234, 15.722], [8.457, 6.598, 23.243], [10.213, 8.012, 22.757], [8.747, 6.083, 17.443], [8.417, 1.566, 20.856], [10.21, 9.259, 24.344], [1.476, 1.628, 21.124], [3.21, 5.484, 22.956], [6.745, 6.828, 19.272], [4.945, 1.628, 21.154], [1.459, 6.598, 23.241], [8.54, 9.387, 20.875], [6.696, 4.28, 18.883], [4.991, 4.162, 20.814], [8.46, 7.967, 24.714], [8.459, -0.092, 24.772], [6.581, 2.923, 20.608], [4.497, 3.371, 16.943], [1.598, 3.055, 17.064], [10.21, 2.759, 22.763], [8.615, 0.276, 19.28], [8.435, 5.585, 19.424], [3.257, 2.92, 20.592], [8.368, 1.954, 17.716], [4.96, 1.348, 23.243], [3.21, 8.011, 22.759], [1.459, 5.157, 24.768], [4.959, 5.158, 24.77], [4.967, 5.667, 19.388], [1.459, 1.348, 23.245], [8.461, 2.717, 24.718], [4.98, 9.389, 20.689], [3.188, 6.866, 19.224], [8.456, 5.157, 24.772], [6.708, 5.484, 22.956], [1.587, 6.831, 21.088], [6.713, 8.012, 22.758], [1.459, 7.966, 24.712], [6.712, 0.236, 22.955], [1.46, -0.093, 24.771], [3.231, 8.261, 20.685], [10.208, 4.012, 24.347], [-0.016, 1.594, 19.105], [4.937, 6.879, 21.082], [8.433, 6.89, 21.121], [8.461, 1.349, 23.246], [10.207, 5.484, 22.958], [7.082, 0.056, 15.284], [0.448, 8.534, 16.362], [4.894, 6.38, 17.334], [5.421, 8.265, 12.997], [6.022, 1.826, 18.945], [10.276, 6.537, 19.522], [3.189, 4.44, 19.129], [-0.002, 9.88, 14.25], [7.609, 1.076, 13.996], [1.635, 5.692, 19.395], [5.943, 9.515, 14.686], [5.038, 7.721, 16.374], [6.963, 4.553, 16.168], [8.881, 5.826, 14.708], [8.542, 9.814, 16.026], [8.427, 4.105, 20.839], [10.208, 2.572, 17.283], [6.878, 9.814, 19.092], [9.949, 3.987, 18.71], [7.795, 6.025, 16.086], [9.694, 3.496, 15.72], [2.987, 3.64, 16.15], [1.643, 7.058, 15.959], [0.2, 4.438, 13.44], [1.277, 6.082, 17.555], [3.215, 1.492, 19.174], [8.212, 3.558, 13.567], [0.131, 0.758, 16.574]]}, "run_times": ["melt and quench of 2 cells with the learned potential PET-MAD, 64 runs (172 atoms): 1,992 to 7,139 s each on 4 vCPUs (AMD EPYC, Intel Xeon).", "r²SCAN relaxation, 128 runs (172 atoms): 123 to 1,000 s each on 16 vCPUs (AMD EPYC, Intel Xeon).", "HSE06 single point, 4 runs (172 atoms): 624 to 1,039 s each on 16 vCPUs (AMD EPYC, Intel Xeon)."]}